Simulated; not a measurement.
{"formula": "FeSeS", "space_group": "Pmn2_1", "property": "lattice thermal conductivity", "of": {"temperature_K": 600}, "method": {"name": "the phonons' Boltzmann equation with three-phonon, four-phonon and isotope scattering, and wave-like tunnelling between branches, on forces from r²SCAN", "program": "The DFT code, phono3py 4.13 and FourPhonon 1.3, with our own scripts for the force constants", "known_error": "In our test of r²SCAN near 300 K on 44 crystals that are bonded in three dimensions, it lay typically 13% above single crystals' measured values and 50% above polycrystals', and one in ten was off by a factor of 2."}, "notes": ["Se and S are ordered here on sites with like surroundings, over which a real sample may mix them at random. The conductivity is the ordered model's. Scattering by disorder is left out, so the disordered alloy's may be several times lower, above all where it mixes unlike masses.", "The conductivity is a mean over directions, for the perfect lattice as it is at 0 K, whether or not that survives to this temperature.", "The force constants were fitted to the forces in 244 randomly displaced supercells, with Born charges found by perturbation theory with r²SCAN.", "The strongest bonds set the cubic forces' share, which says little of a loosely held atom.", "The carriers' medians are weighted by the heat that each mode carries, and that of the free path needn't be the product of the other two. These medians follow whichever modes still carry the heat, so more scattering can raise them.", "Branches are counted from the lowest at each wavevector.", "The phonons' mesh has 2,431 wavevectors, and a listed mode's share of the heat is that of all its equivalent wavevectors together. The modes nearest Γ also stand for the longer waves that the mesh misses, so their shares, and those of the lowest frequencies, depend on the mesh.", "Tunnelling between branches is in the conductivity, and is left out of the shares of the heat and of the medians.", "The grains' walls are taken to scatter every phonon. The values by axis within one grain include tunnelling.", "Wavevectors q are in the reciprocal axes of the conventional cell."], "values": {"conductivity_W_per_m_K": 12, "conductivity_by_axis_W_per_m_K": {"a": 15, "b": 11, "c": 11}, "isotopically_pure_conductivity_W_per_m_K": 13, "conductivity_in_100_nm_grains_W_per_m_K": 9.2, "conductivity_by_axis_within_one_100_nm_grain_W_per_m_K": {"a": 12, "b": 7.6, "c": 8.2}, "frequency_below_which_heat_is_carried_in_100_nm_grains_cm-1": {"50%": 134, "90%": 255}, "percent_of_heat_by_the_lowest_three_branches_in_100_nm_grains": 73, "lattice_thermal_diffusivity_mm2_per_s": 4.7, "isochoric_heat_capacity_MJ_per_m3_K": 2.67, "heat_carriers": {"median_free_path_nm": 25, "median_speed_km_per_s": 3.6, "median_lifetime_ps": 6.6, "percent_of_heat_capacity_that_carries_half_the_heat": 3.0}, "frequency_below_which_heat_is_carried_cm-1": {"50%": 119, "90%": 240}, "percent_of_heat_by_frequency_cm-1": {"0 to 50": 12, "50 to 100": 26, "100 to 150": 32, "150 to 200": 16, "200 to 250": 5, "250 to 300": 6, "over 300": 3}, "percent_of_heat_by_branch": {"1": 29, "2": 23, "3": 27, "4": 5, "5": 4, "6": 2, "7 to 18": 10}, "modes_that_carry_the_most_heat": [{"branch": 3, "at": "q = (0, 0, 1/13)", "equivalent_wavevectors": 2, "frequency_cm-1": 37, "speed_km_per_s": 6.7, "lifetime_ps": 53, "percent_of_heat": 1.4}, {"branch": 3, "at": "q = (1/17, 1/11, 0)", "equivalent_wavevectors": 4, "frequency_cm-1": 51, "speed_km_per_s": 6.6, "lifetime_ps": 28, "percent_of_heat": 1.2}, {"branch": 3, "at": "q = (0, 1/11, 0)", "equivalent_wavevectors": 2, "frequency_cm-1": 41, "speed_km_per_s": 7.5, "lifetime_ps": 37, "percent_of_heat": 1.2}, {"branch": 3, "at": "q = (1/17, 0, 0)", "equivalent_wavevectors": 2, "frequency_cm-1": 37, "speed_km_per_s": 6.5, "lifetime_ps": 45, "percent_of_heat": 1.1}, {"branch": 3, "at": "q = (1/17, 1/11, 1/13)", "equivalent_wavevectors": 8, "frequency_cm-1": 65, "speed_km_per_s": 6.6, "lifetime_ps": 14, "percent_of_heat": 1.1}, {"branch": 1, "at": "q = (1/17, 1/11, 1/13)", "equivalent_wavevectors": 8, "frequency_cm-1": 38, "speed_km_per_s": 3.9, "lifetime_ps": 32, "percent_of_heat": 0.9}, {"branch": 1, "at": "q = (0, 1/11, 0)", "equivalent_wavevectors": 2, "frequency_cm-1": 21, "speed_km_per_s": 3.8, "lifetime_ps": 110, "percent_of_heat": 0.9}, {"branch": 3, "at": "q = (0, 1/11, 1/13)", "equivalent_wavevectors": 4, "frequency_cm-1": 54, "speed_km_per_s": 6.9, "lifetime_ps": 18, "percent_of_heat": 0.9}], "heat_capacity_weighted_anharmonic_linewidth_percent_of_frequency": 0.6, "cubic_forces_at_classical_thermal_displacements_percent_of_harmonic": 14, "four_phonon_percent_of_heat_carrying_phonons_scattering": 7, "tunnelling_percent_of_conductivity": 1}, "structure": {"cell": {"a": 3.482, "b": 5.588, "c": 4.611}, "sites": [["Fe", "2a", 0, 0.2378, 0], ["Se", "2a", 0, 0.6264, 0.201], ["S", "2a", 0, 0.8806, 0.785]], "relaxed_in": "r²SCAN", "starting_structure": "a calculated one from the Open Quantum Materials Database"}, "ground_state": {"method": "r²SCAN", "program": "dft", "energy_above_hull_meV_per_atom": 32, "magnetic_order": "none"}, "notes_on_the_results": {"notes": ["The conductivity would be 11% higher without four-phonon scattering, and 2% lower in the relaxation-time approximation.", "Our own correction for the longest sound waves, which phono3py's mesh samples poorly, gives 6% of the conductivity.", "By the fitted force constants, the lowest optical mode at Γ is 165 cm⁻¹, moving the atoms mostly along a, with 63% of its kinetic energy on Se and 35% on Fe; and the lowest mode of the waves that double the cell, at q = (0, 1/2, 0), is 103 cm⁻¹, moving the atoms mostly along a, with 65% of its kinetic energy on Se and 31% on Fe. A mode can be low because its atoms are heavy, so these shares needn't show which atom is held most loosely.", "A separate calculation of its harmonic spectrum, by frozen waves, found no imaginary mode at its own wavevectors.", "The remaining notes are on the crystal's structure and ground state.", "Another structure of this formula, one from Alexandria in space group P2_1/c, lies 5 meV per atom below the crystal.", "At its size, the gap in r²SCAN is typically 20 to 40% too narrow, by our tests, and can be under half the real one."]}, "run_times": {"this_property": ["Drawing of randomly displaced supercells: 1 s on 4 vCPUs (AMD EPYC).", "r²SCAN single point, 244 runs: from 10 s (18 atoms, 18 k-points) to 32 s (30 atoms, 18 k-points) on 4 vCPUs (AMD EPYC), summing to 75 min.", "r²SCAN single point, 4 runs (30 atoms): from 8 s (24 k-points) to 16 s (40 k-points) on 16 vCPUs (AMD EPYC), summing to 51 s.", "r²SCAN DFPT permittivity and Born charges with their ground state (6 atoms, 240 k-points, further k-points of its own for the field's response): 18 s on 16 vCPUs (AMD EPYC).", "phono3py and FourPhonon, phonon Boltzmann transport with three-phonon scattering and randomly sampled four-phonon processes, after a fit of force constants to given forces (6 atoms, 2,431 three-phonon q-points): 6.7 min on 16 vCPUs (AMD EPYC).", "Together these used 7.1 vCPU-hours."]}}